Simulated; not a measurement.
{"formula": "IrB", "space_group": "P6_3/mmc", "property": "orbital make-up of the electronic states", "method": {"name": "r²SCAN, with Löwdin's projections of the states", "program": "our DFT code", "known_error": "In our tests on 61 crystals, our DFT code and VASP agreed within 0.05 eV on a centre and 1 point on a share nine times in ten, but another choice of orbitals often changes a share by 10 to 60% of itself, and typically moves a centre by 0.1 eV, or by 0.3 for an early metal's d and 0.7 for a metal's p."}, "notes": ["Our DFT code projects the states on free atoms' orbitals, made orthogonal by Löwdin's method, and our own script averages over energy, so counts and shares are approximate.", "A shell's centre is the mean energy of the middle 80% of its filled states, over all its element's atoms, and its marks are the means around their 10% and 90% points. Its count includes its share of the bonds, so a formally empty shell has one too.", "Energies are from the Fermi level, and states are counted down to −12 eV, or −17 for B 2p. A shell may have gaps between its marks, so its centre is a mean and needn't be a level. Weight in a distant band can pull a mark far out, and the centre too.", "Densities of states are of both spins, and are converged to about 5%, except beside narrow peaks and in dips. Those at the Fermi level are averaged over about 0.1 eV, so beside a steep edge they take in its tail.", "The rest of the states lies in shells that aren't named, such as most elements' outer s, or in no orbital, as between the atoms. Most metals' empty p shells aren't projected on, so their neighbours' counts and shares take in part of that weight.", "These states are calculated without spin–orbit coupling, which would split Ir 5d."], "structure": {"cell": {"a": 3.481, "c": 3.969}, "sites": [["Ir", "2c", "1/3", "2/3", 0.25], ["B", "2a", 0, 0, 0]], "relaxed_in": "r²SCAN", "starting_structure": "a calculated one from the Alexandria database"}, "values": {"filled_shells": {"Ir 5d": {"electrons_per_atom": 7.8, "centre_eV": -4.21, "lower_mark_eV": -7.7, "upper_mark_eV": -1.5}, "B 2p": {"electrons_per_atom": 2.5, "centre_eV": -6.54, "lower_mark_eV": -10.5, "upper_mark_eV": -2.9}}, "states_at_the_fermi_level_per_eV_per_atom": 0.14, "mean_states_per_eV_per_atom_in_ranges_from_the_fermi_level": {"−1.5 to 0 eV": 0.32, "−0.3 to 0 eV": 0.1, "0 to 0.3 eV": 0.14, "0 to 1.5 eV": 0.38}, "shares_at_the_fermi_level_percent": {"Ir 5d": 75, "B 2p": 17, "the rest": 8}, "states_at_the_fermi_level_per_eV_per_atom_of_its_element": {"Ir 5d": 0.2, "B 2p": 0.046}}, "ground_state": {"method": "r²SCAN", "program": "our DFT code", "energy_above_hull_meV_per_atom": 36, "magnetic_order": "none"}, "notes_on_the_results": {"notes": ["Within 1.5 eV of the Fermi level the density of states, per eV and atom and averaged over about 0.1 eV, is highest (0.71) at +1.30 eV. Within 1.5 eV of the Fermi level it is lowest (0.086) at −0.25 eV.", "The remaining notes are on the crystal's structure and ground state.", "The crystal lies 36 meV per atom above another structure of this formula, one built by analogy with a form of CoB, in space group Cmcm."]}, "run_times": {"this_property": ["Our DFT code, r²SCAN single point with density of states (4 atoms, 1,296 k-points, 8,228-point k-mesh for the density of states): 13 s on 4 vCPUs (AMD EPYC)."]}}